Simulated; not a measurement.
{"formula": "LaOsGeSi", "space_group": "P2_1/m", "property": "optical response and colour of a metal", "method": {"name": "r²SCAN", "program": "dft", "known_error": "In our tests on 21 metals, its reflectance near 633 nm missed the measured one by 4 percentage points in the median, but by 19 to 28 in copper, TiN and AuAl₂, and in an earlier test by 38 in VN."}, "notes": ["The spectrum is that of independent particles, without local fields or spin–orbit coupling. The free electrons' damping isn't calculated, but taken as 0.1 eV. The transitions between bands are smeared by 0.1 eV, and their lifetimes, which would smooth peaks and dips, are left out.", "A reflectance is a flat surface's at normal incidence, and the colour is that of its mirror reflection in daylight. They and ε are means over polarisations. The film is free-standing and has that mean ε, and the sunlight is AM1.5G. The sphere is far smaller than the wavelength, and a value for a range is a mean over photon energy.", "r²SCAN misplaces the f levels of La, so the transitions from or to them are unreliable.", "The lowest plasmon is taken as the first energy at which ε₁ rises through zero with an ε₂ under 2, or under 5 if that zero is sharp. The strongest peak of energy loss can lie far higher. Over 8 eV ε₁ often grazes zero, so the plasmon can be many eV wide, and another zero could have counted. Its energy hasn't been tested against measurement."], "structure": {"cell": {"a": 4.515, "b": 4.256, "c": 8.471, "beta": 102.45}, "sites": [["La", "2e", 0.1048, 0.25, 0.207], ["Os", "2e", 0.379, 0.25, 0.6062], ["Ge", "2e", 0.4433, 0.25, 0.9021], ["Si", "2e", 0.8298, 0.25, 0.5014]], "relaxed_in": "r²SCAN", "starting_structure": "a calculated one from the Open Quantum Materials Database"}, "values": {"unscreened_plasma_energy_of_free_electrons_eV": 3.29, "least_unscreened_plasma_energy_over_polarisations_eV": 2.68, "polarisation_of_plasmon_and_onset": "in the direction in which the crystal conducts best", "lowest_plasmon_eV": 16.02, "interband_onset_eV": null, "reflectance_percent": {"450 nm": 44, "550 nm": 44, "633 nm": 43, "650 nm": 43}, "permittivity_at_633_nm": {"ε1": 7.4, "ε2": 14}, "interband_ε2": {"0.5 eV": 26, "0.75 eV": 22, "1 eV": 17, "1.25 eV": 18, "1.5 eV": 17, "2 eV": 14, "3 eV": 13, "5 eV": 11}, "colour_CIELAB": {"L*": 72, "a*": -1, "b*": 0, "C*": 1}, "sunlight_absorbed_by_an_opaque_piece_percent": 53, "daylight_through_a_10_nm_film_percent": 30, "width_of_hyperbolic_range_eV": 0.0, "absorption_of_a_small_sphere_in_water_um2_per_um3": {"400 to 700 nm": 12, "700 to 1350 nm": 6.1}, "mean_interband_ε2_from_800_to_2500_nm": 19}, "ground_state": {"method": "r²SCAN", "program": "dft", "energy_above_hull_meV_per_atom": 0, "magnetic_order": "none"}, "notes_on_the_results": {"notes": ["The free electrons' plasma energy is 3.29 eV (3.8 along a, 3.4 along b and 2.7 perpendicular to the ab plane). The plasmon is given for light polarised in the direction in which the crystal conducts best. That polarisation's ε₁ first rises through zero at 1.00 eV, but with an ε₂ of 13 that is too damped to count as a plasmon. The lowest zero that is sharp, or has little loss, is the plasmon at 16.02 eV.", "For light polarised in the direction in which the crystal conducts best, the ε₂ of the transitions between bands is already over 1 at 0.3 eV, the lowest energy that is looked at, so no onset is given. A clear window, in which it stays under 1 just above the plasmon, is looked for only where the plasmon lies under 5 eV.", "At 633 nm, by axis, ε is 4.6 + 19i at 26° from c, 7.7 + 11i along b and 9.9 + 13i at 38° from a. Depending on the polarisation, the reflectance runs from 38 to 50%, a contrast of 12 points.", "The absorption of a small sphere of it in water has no strong, clear peak between 0.5 and 5 eV, but rises to 44 μm² per μm³ by 5 eV. The sphere's plasmon needs ε₁ near −3.5 and a small ε₂.", "From 4.35 eV to 5.99 eV, ε₁ is negative for one polarisation and positive for another, and that is the widest of several such stretches. But to count as hyperbolic it has to be larger in size than ε₂ in both, and no such range is 0.05 eV wide. Within that stretch it comes nearest at 5.27 eV, where ε is −1.8 + 10i perpendicular to the ab plane and 1.9 + 10i along a."]}, "run_times": {"this_property": ["r²SCAN single point with independent-particle optics (8 atoms, 384 k-points, 192-point k-mesh for the optics, 127 bands, k·p interpolation between the k-points): 2.5 min on 4 vCPUs (Intel Xeon)."]}}